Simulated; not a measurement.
{"formula": "ZrMnSn", "space_group": "P6_3/mmc", "property": "magnetic moments under pressure", "method": {"name": "r²SCAN, from cells of slightly less and more volume with the shape and atoms relaxed, at 0 K", "program": "dft", "known_error": "In our tests of r²SCAN on three strongly magnetic metals, the net moment's fall with pressure was within 12% of the measured one in two of them, but three times too small in YFe₂, and in 29 crystals whose d ln m/d ln V was 1 or more, another meta-GGA found no magnetic order in half, and typically differed by a factor of two in the rest."}, "notes": ["r²SCAN can give V, Cr or Mn moments that are too large, or that the real metal lacks, and may then make it far too soft. In one test, on ten metals in which a third or more of the atoms were of those elements and had at least 1 μB, three bulk moduli were 24 to 43% below the measured ones, and the rest within 18%.", "The values leave out spin–orbit coupling.", "The remaining notes are on the crystal's structure and ground state.", "r²SCAN can give a metal moments that are too large, or that the real one lacks, and can choose the wrong order.", "r²SCAN's large moments on Mn made several metals' volumes over 5% too large in our tests."], "caution": "Some of these results are doubtful; see the notes after them.", "structure": {"cell": {"a": 4.698, "c": 6.145}, "sites": [["Zr", "2a", 0, 0, 0], ["Mn", "2c", "1/3", "2/3", 0.25], ["Sn", "2d", "1/3", "2/3", 0.75]], "relaxed_in": "r²SCAN", "starting_structure": "a calculated one from the Alexandria database"}, "values": {"log_moment_slope_with_log_volume": 0.54, "hydrostatic_bulk_modulus_GPa": 88.7}, "ground_state": {"method": "r²SCAN", "program": "dft", "energy_above_hull_meV_per_atom": 43, "magnetic_order": "ferromagnetic"}, "notes_on_the_results": {"notes": ["With 2% less and more volume (steps of 0.02 in ln V), and the shape and atoms relaxed, in the same magnetic order, the pressure changes by +1.82 and −1.73 GPa, which is a bulk modulus of 88.7 GPa. Each 1% of volume changes a by 0.22% and c by 0.56%.", "The integral of the spin density's size, which is 1.50 μB per atom, changes by −1.06% when squeezed and by +1.12% when stretched, so d ln m/d ln V is 0.54. The net moment changes by −0.110 and +0.101 μB per formula unit.", "Its elastic constants didn't settle whether the structure is mechanically stable, and these results are for it with its symmetry kept.", "The remaining notes are on the crystal's structure and ground state.", "The crystal lies 43 meV per atom above another structure of this formula, one from our own calculations in space group P-62m."]}, "run_times": {"this_property": ["r²SCAN relaxation in a fixed cell, 7 runs (6 atoms, 968 k-points, spin-polarised, 1 step): 4 to 19 s each on 16 vCPUs, summing to 64 s."]}}